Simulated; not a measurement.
{"material": "amorphous Al₅₇Ti₂₉Hf₁₄ oxide", "nominal_atomic_percent": {"Al": 20.99, "Hf": 5.16, "O": 63.17, "Ti": 10.68}, "how_its_cells_were_made": "The learned potential PET-MAD-S 1.6 cooled 6 melts of about 101 atoms (starting temperature 3100 to 3600 K) at 69 to 79 K/ps, with its pressure corrected to DFT's, to 45% of their starting temperature, and then to 300 K in a few ps. VASP, in r²SCAN+rVV10 without spin, then relaxed each glass's atoms and volume at 0 K. Springs kept the hot anions from pairing. So fast a quench leaves more disorder than a real glass has, and the composition may really crystallise or unmix.", "cell": "Number 3 of 6. One cell's values scatter about the glass's.", "atoms_in_the_cell": {"Al": 22, "Hf": 5, "O": 65, "Ti": 11}, "structure": {"method": "A learned potential's quench, last relaxed in r²SCAN+rVV10 by our DFT code.", "cubic_cell_side_angstrom": 10.555, "positions_angstrom": {"Al": [[7.45, 1.14, 3.69], [4.6, 9.71, 8.98], [1.32, 9.44, 8.96], [0.41, 3.13, 7.45], [2.32, 6.68, 2.88], [3.4, 2.07, 1.94], [4.52, 4.42, 2.85], [3.05, 8.15, 6.8], [9.34, 5.38, 6.0], [0.54, 1.59, 1.92], [10.08, 9.79, 3.35], [6.49, 5.18, 0.3], [8.03, 3.93, 8.74], [10.55, 8.67, 6.32], [6.65, 0.96, 8.61], [8.29, 7.43, 4.68], [5.13, 3.43, 7.68], [8.02, 2.41, 0.91], [6.56, 6.24, 7.09], [0.29, 2.95, 10.17], [1.59, 5.36, 5.45], [8.2, 6.97, 9.34]], "Hf": [[8.38, 7.92, 1.67], [3.21, 1.67, 9.66], [5.43, 10.4, 1.88], [0.46, 1.37, 4.87], [7.38, 4.73, 3.59]], "O": [[10.23, 6.43, 1.62], [9.37, 9.46, 7.34], [4.9, 0.96, 8.79], [3.48, 0.31, 2.54], [6.76, 2.77, 8.05], [4.53, 1.44, 0.71], [7.61, 5.99, 5.61], [2.63, 6.53, 1.14], [7.49, 6.7, 3.19], [1.56, 2.48, 6.21], [9.25, 8.31, 3.52], [7.39, 3.68, 10.42], [5.23, 5.05, 7.02], [4.58, 8.76, 3.21], [7.52, 7.57, 7.78], [8.66, 3.82, 2.15], [1.92, 1.87, 0.85], [6.86, 9.13, 1.63], [0.5, 2.79, 3.24], [1.51, 2.66, 8.9], [7.78, 1.01, 10.01], [6.35, 9.67, 8.51], [9.71, 3.34, 8.87], [9.12, 0.67, 3.93], [9.38, 4.89, 4.24], [6.05, 4.63, 1.96], [2.47, 0.88, 4.79], [1.23, 5.5, 3.69], [3.89, 8.12, 8.38], [3.03, 4.35, 5.55], [9.79, 2.01, 6.43], [7.02, 1.44, 2.02], [6.03, 0.1, 3.98], [4.85, 5.95, 10.33], [9.89, 6.32, 9.34], [8.41, 4.12, 6.91], [7.29, 8.79, 5.37], [8.67, 8.58, 10.08], [1.42, 8.68, 7.35], [0.11, 10.55, 9.49], [7.38, 0.72, 6.92], [7.44, 2.67, 4.64], [3.82, 5.96, 3.47], [2.8, 10.39, 9.0], [5.29, 7.29, 5.9], [3.52, 3.89, 1.37], [0.37, 4.77, 6.58], [3.71, 9.34, 5.58], [3.89, 2.8, 3.49], [2.64, 6.73, 5.87], [0.94, 0.24, 2.92], [4.12, 3.5, 9.13], [9.81, 7.15, 5.81], [9.56, 9.77, 1.57], [5.53, 4.58, 4.42], [2.22, 5.73, 9.41], [7.57, 6.53, 0.42], [4.4, 9.06, 0.17], [9.82, 1.9, 0.74], [7.17, 5.48, 8.74], [0.39, 9.81, 5.06], [4.59, 2.3, 6.46], [1.87, 8.3, 3.28], [1.57, 8.13, 10.13], [0.59, 4.35, 0.67]], "Ti": [[10.33, 4.65, 2.59], [7.64, 9.32, 7.13], [4.38, 5.72, 5.34], [2.68, 9.82, 3.79], [7.99, 2.39, 6.35], [3.29, 2.49, 5.31], [5.37, 8.99, 4.76], [3.46, 4.81, 10.32], [0.62, 6.23, 10.54], [3.37, 7.6, 10.3], [9.17, 10.29, 10.41]]}}, "density": {"method": "The volume that VASP's r²SCAN+rVV10 gave after the learned potential's quench.", "known_error": "It was 4% from the measured density (root mean square) in 45 oxide glasses and dense films.", "g_per_cm3": 4.31}, "thermal_conductivity": {"method": "Calculated by the harmonic theory of Allen and Feldman, in r²SCAN+rVV10 without spin, by our plane-wave PAW DFT code. That relaxed the cell's atoms again at its volume, to 0.003 eV/Å, and found its force constants by perturbation theory, at 500 eV and Γ. They were interpolated to 4×4×4 wavevectors, with the long-ranged forces of the Born charges. A mode's diffusivity sums its couplings to the others by the heat flux, and we gave that sum's delta function a Gaussian's standard deviation of 1.3 meV, which is four spacings of the lower half of the modes. The modes have Bose–Einstein statistics, and the structure is frozen at every temperature. Anharmonicity, the long free paths of sound waves, any electrons' heat and a film's interfaces are left out.", "known_error": "It usually reads low, and it failed its check on films. For about 55 bulk oxide glasses at room temperature, it gave a median 0.8 of the measured value, and 0.65 to 1.1 for eight in ten. About a quarter of those were measured as diffusivities, which we multiplied by our own heat capacities. For 19 oxide and nitride films the median was 0.8 too, but that range was 0.5 to 1.6, and it predicted the changes between one laboratory's films no better than assuming none. In–Zn and In–Ga–Zn oxides read 0.45 to 0.75, and no oxide of Hf or Zr could be checked. Other temperatures are nearly unchecked, and the cold values can be much lower still, as Si₃N₄'s was at 100 K.", "at_300_k_w_per_m_k": 1.14, "along_x_y_and_z_at_300_k_w_per_m_k": [1.15, 1.18, 1.08], "by_temperature_w_per_m_k": {"100 K": 0.454, "150 K": 0.702, "200 K": 0.893, "250 K": 1.03, "300 K": 1.14, "400 K": 1.27, "500 K": 1.35, "600 K": 1.4}}, "dielectric_response": {"method": "Perturbation theory in r²SCAN+rVV10 by our DFT code, on a shifted 2×2×2 mesh, with the ions' part from the harmonic modes at Γ. One soft mode can dominate that part in a cell.", "known_error": "These weren't themselves checked against measurements. In 356 oxide cells both constants were a median 2% above those of a method in VASP, whose static constant erred by about 25% against measured oxides. That one was 1.6 to 1.8 times too high for five of nine films with much La or Zr, and only 0.4 to 0.6 of the four highest measured constants, those of Nb₂O₅, SrTa₂O₆, LaLuO₃ and a bismuth borate.", "electronic_dielectric_constant": 3.68, "static_dielectric_constant": 13.8, "mean_born_charges_e": {"Al": 3.01, "Hf": 4.8, "O": -2.11, "Ti": 4.28}}, "run_times": ["r²SCAN+rVV10 relaxation, perturbation theory with a field and Allen–Feldman sums in our DFT code (103 atoms): 599 s on 16 vCPUs (AMD EPYC)."]}